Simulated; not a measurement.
{"material": "amorphous Si₀.₈Nb₀.₂O₂.₁ on SiGe₃", "family": "amorphous insulators on silicon, germanium and other cubic channels", "design": {"channel": "SiGe3", "host": "Si", "guest": "Nb", "share": 0.2, "nitrogen": 0}, "what": "one periodic stack of amorphous Si₀.₈Nb₀.₂O₂.₁ and SiGe₃(001), with two interfaces", "formula": "Nb8Ge64O100Si56", "method": "A stack is periodic, with two abrupt interfaces on SiGe₃(001), and has no native oxide, interlayer, hydrogen or fixed charge. The insulator has just enough extra anions to take the electrons of the faces' cut bonds. The channel is an unstrained, ordered cell of eight atoms, and not a random alloy. The insulator was melted and quenched between the faces by the learned potential PET-MAD, with every mass set to 25 u, under restraints that keep the channel whole, its back bonds free of anions, the anions apart and the film unpolarised. Then r²SCAN relaxed it for up to about eight steps at one k-point, with the channel's inner planes held, and lined up the two sides by the potentials at their atoms. The insulator's edges are medians over 6 cells of the glass alone, which PET-MAD quenched and r²SCAN relaxed. They are from PBE0 with 1/ε∞ of exact exchange, in one snapshot of PET-MAD's zero-point and 300 K vibrations. The channel's edges are HSE06's at r²SCAN's lattice, with the valence edge raised as spin–orbit coupling raises r²SCAN's. The code is our DFT code, but for the channel's lattice and spin–orbit shift and the glass's ε∞, which are VASP's.", "check_against_measurements": {"summary": "This method failed its check, against internal photoemission from one group on 12 channels and photoemission from seven groups on silicon. Between channels, a change in the insulator's conduction edge over the channel's valence edge was 0.68 eV off (root mean square), where 0.5 was allowed and predicting no change gives 0.70. A change of insulator was 0.69 eV off for electrons, against 0.64, and 0.87 for holes, against 0.92. Without silica, both were about twice as far off as predicting no change. Against internal photoemission, the conduction edges of insulators other than silica lay 0.5 eV too low on silicon, on average, and 0.5 eV too high on germanium. Barriers for holes were 0.7 eV too high on average, and Al₂O₃'s and HfO₂'s on silicon 0.9 to 2.3 eV too high. Nine of the alloy channels weren't compared, SiGe among them. The channel's gap, which the barrier for electrons subtracts, is unchecked, as are the density, the permittivity and the bonds.", "properties": {}}, "caveats": ["The potential feels no long-range field, and it sets where the ions near the interface end up, and so the interface's dipole. Melting eight pairs again in r²SCAN moved their mean barriers by up to 0.7 eV, and the standard errors leave that out.", "A stack has a gap if r²SCAN gives it over 0.3 eV at its one k-point. The others are averaged in, and the mean is unsound if they are the majority.", "By our own rule, a cell is partly crystallised if its cations' strongest Bragg peak is over half a perfect crystal's. Glassy ones have 0.15 to 0.4 of it, and some lie between.", "The hybrid's gaps of these glasses can miss those of real films by about 2 eV either way. Silica's is 9.9 eV against a measured 8.9 (Afanas'ev and Stesmans, 2000)."], "this_stack": {"electron_barrier_ev": 1.752, "hole_barrier_ev": 4.957, "r2scan_gap_at_one_k_point_ev": 0.615}, "mean_of_all_stacks": {"electron_barrier_ev": 2.147, "hole_barrier_ev": 4.56, "percent_with_a_gap": 80.0}, "partly_crystallised": false, "strongest_bragg_peak_of_the_cations": 0.183, "mean_atom_of_the_channel_faces": {"bonds_to_insulator_anions": 2.062, "bonds_to_insulator_cations": 0.0, "bonds_along_the_face": 0.0, "share_with_under_four_bonds": 0.062}, "largest_force_left_ev_angstrom": 0.067, "quench_ps": 13.8, "structure_from_learned_potential": {"lattice_angstrom": [[11.229, 0.0, 0.0], [0.0, 11.229, 0.0], [0.0, 0.0, 32.308]], "sites_fractional": [["Ge", 0.0259, 0.027, 0.4294], ["Ge", 0.2507, 0.2202, 0.4427], ["Ge", 0.9966, 0.4536, 0.445], ["Ge", 0.2636, 0.7843, 0.424], ["Ge", 0.4905, 0.982, 0.4173], ["Ge", 0.7544, 0.2706, 0.4404], ["Ge", 0.5365, 0.5313, 0.4249], ["Ge", 0.7484, 0.7395, 0.4395], ["Ge", 0.3708, 0.1306, 0.3862], ["Ge", 0.3739, 0.6272, 0.3879], ["Ge", 0.8691, 0.1336, 0.3932], ["Ge", 0.891, 0.6167, 0.3992], ["Si", 0.1383, 0.3657, 0.3964], ["Si", 0.124, 0.8898, 0.3838], ["Si", 0.639, 0.3799, 0.3888], ["Si", 0.6446, 0.8684, 0.388], ["Si", 0.2512, 0.0051, 0.3442], ["Si", 0.2477, 0.4951, 0.3498], ["Si", 0.7555, 0.0031, 0.3482], ["Si", 0.7611, 0.5052, 0.3492], ["Ge", 0.004, 0.2546, 0.3501], ["Ge", 0.9996, 0.7487, 0.3495], ["Ge", 0.5057, 0.2579, 0.348], ["Ge", 0.5054, 0.7525, 0.3466], ["Ge", 0.1264, 0.1236, 0.3041], ["Ge", 0.3736, 0.3764, 0.3041], ["Ge", 0.1264, 0.6236, 0.3041], ["Ge", 0.3736, 0.8764, 0.3041], ["Ge", 0.6264, 0.1236, 0.3041], ["Ge", 0.8736, 0.3764, 0.3041], ["Ge", 0.6264, 0.6236, 0.3041], ["Ge", 0.8736, 0.8764, 0.3041], ["Ge", 0.0014, 0.9986, 0.2597], ["Ge", 0.2486, 0.2514, 0.2597], ["Ge", 0.0014, 0.4986, 0.2597], ["Ge", 0.2486, 0.7514, 0.2597], ["Ge", 0.5014, 0.9986, 0.2597], ["Ge", 0.7486, 0.2514, 0.2597], ["Ge", 0.5014, 0.4986, 0.2597], ["Ge", 0.7486, 0.7514, 0.2597], ["Ge", 0.3736, 0.1236, 0.2163], ["Ge", 0.3736, 0.6236, 0.2163], ["Ge", 0.8736, 0.1236, 0.2163], ["Ge", 0.8736, 0.6236, 0.2163], ["Si", 0.1264, 0.3764, 0.2163], ["Si", 0.1264, 0.8764, 0.2163], ["Si", 0.6264, 0.3764, 0.2163], ["Si", 0.6264, 0.8764, 0.2163], ["Si", 0.2486, 0.9986, 0.1738], ["Si", 0.2486, 0.4986, 0.1738], ["Si", 0.7486, 0.9986, 0.1738], ["Si", 0.7486, 0.4986, 0.1738], ["Ge", 0.0014, 0.2514, 0.1738], ["Ge", 0.0014, 0.7514, 0.1738], ["Ge", 0.5014, 0.2514, 0.1738], ["Ge", 0.5014, 0.7514, 0.1738], ["Ge", 0.1264, 0.1236, 0.1303], ["Ge", 0.3736, 0.3764, 0.1303], ["Ge", 0.1264, 0.6236, 0.1303], ["Ge", 0.3736, 0.8764, 0.1303], ["Ge", 0.6264, 0.1236, 0.1303], ["Ge", 0.8736, 0.3764, 0.1303], ["Ge", 0.6264, 0.6236, 0.1303], ["Ge", 0.8736, 0.8764, 0.1303], ["Ge", 0.9956, 0.0122, 0.084], ["Ge", 0.243, 0.2535, 0.0859], ["Ge", 0.0007, 0.5008, 0.0845], ["Ge", 0.2439, 0.7537, 0.0873], ["Ge", 0.4951, 0.0135, 0.085], ["Ge", 0.7466, 0.2517, 0.0839], ["Ge", 0.4977, 0.5031, 0.0865], ["Ge", 0.7464, 0.7536, 0.0875], ["Ge", 0.3434, 0.1144, 0.0403], ["Ge", 0.361, 0.6206, 0.0448], ["Ge", 0.8541, 0.1143, 0.0365], ["Ge", 0.8645, 0.6249, 0.0429], ["Si", 0.1199, 0.3723, 0.0404], ["Si", 0.1371, 0.8931, 0.0446], ["Si", 0.6144, 0.3787, 0.0424], ["Si", 0.6367, 0.8913, 0.0468], ["Si", 0.2601, 0.9147, 0.9853], ["Si", 0.2614, 0.4747, 0.0003], ["Si", 0.7612, 0.924, 0.9883], ["Si", 0.755, 0.4836, 0.0016], ["Ge", 0.9651, 0.2727, 0.9938], ["Ge", 0.9867, 0.7799, 0.0105], ["Ge", 0.4614, 0.266, 0.0029], ["Ge", 0.4773, 0.7839, 0.0156], ["O", 0.805, 0.4101, 0.618], ["O", 0.8061, 0.1682, 0.8989], ["Nb", 0.5559, 0.288, 0.6076], ["Si", 0.8113, 0.455, 0.8301], ["Si", 0.7996, 0.7688, 0.7477], ["O", 0.9346, 0.857, 0.864], ["O", 0.2142, 0.8118, 0.7641], ["O", 0.5773, 0.1208, 0.6288], ["O", 0.4378, 0.7282, 0.8504], ["O", 0.1311, 0.1204, 0.4551], ["O", 0.4735, 0.2694, 0.7374], ["O", 0.7802, 0.0242, 0.6719], ["O", 0.2329, 0.2716, 0.8246], ["O", 0.7382, 0.0127, 0.4953], ["O", 0.9887, 0.3363, 0.6394], ["O", 0.627, 0.3224, 0.9079], ["O", 0.3845, 0.8794, 0.4352], ["O", 0.2266, 0.0032, 0.9466], ["O", 0.8965, 0.5729, 0.83], ["O", 0.0604, 0.698, 0.7144], ["O", 0.2805, 0.6285, 0.7258], ["O", 0.6684, 0.4762, 0.8397], ["O", 0.4213, 0.4691, 0.689], ["O", 0.6662, 0.2817, 0.5714], ["O", 0.8405, 0.4313, 0.7019], ["Si", 0.4968, 0.8249, 0.6263], ["Nb", 0.5174, 0.8743, 0.866], ["O", 0.3119, 0.0992, 0.5561], ["O", 0.0924, 0.6853, 0.8478], ["O", 0.3629, 0.5747, 0.6034], ["Si", 0.5279, 0.3742, 0.7062], ["O", 0.5395, 0.0661, 0.5378], ["Si", 0.1939, 0.6732, 0.9403], ["O", 0.2079, 0.7729, 0.4753], ["O", 0.523, 0.9177, 0.8106], ["O", 0.2951, 0.0982, 0.8721], ["O", 0.0672, 0.7289, 0.9232], ["O", 0.3951, 0.0391, 0.7253], ["Si", 0.7615, 0.4827, 0.7397], ["O", 0.9672, 0.0185, 0.8053], ["O", 0.4087, 0.7556, 0.6607], ["Si", 0.8506, 0.9248, 0.5009], ["Nb", 0.3351, 0.6073, 0.6719], ["O", 0.9674, 0.0675, 0.7248], ["Si", 0.5152, 0.5759, 0.5911], ["O", 0.1609, 0.9002, 0.876], ["O", 0.1776, 0.3005, 0.547], ["O", 0.2844, 0.6446, 0.9031], ["Si", 0.3451, 0.1925, 0.8379], ["O", 0.1816, 0.5503, 0.9662], ["Si", 0.8973, 0.443, 0.6561], ["O", 0.2577, 0.7227, 0.5528], ["O", 0.9825, 0.2776, 0.9383], ["Si", 0.0878, 0.413, 0.5404], ["O", 0.535, 0.0682, 0.4591], ["Si", 0.041, 0.5701, 0.8238], ["O", 0.4569, 0.2708, 0.8548], ["Si", 0.4161, 0.9995, 0.5531], ["O", 0.4171, 0.6891, 0.4922], ["Si", 0.4421, 0.5525, 0.5066], ["O", 0.9552, 0.9403, 0.4669], ["Si", 0.8843, 0.9094, 0.82], ["O", 0.5066, 0.7177, 0.9647], ["O", 0.3856, 0.9044, 0.9002], ["O", 0.2466, 0.7762, 0.9692], ["Si", 0.022, 0.1028, 0.7694], ["O", 0.5969, 0.8961, 0.6513], ["O", 0.8084, 0.415, 0.7817], ["O", 0.3997, 0.1269, 0.7979], ["O", 0.6745, 0.8413, 0.7551], ["O", 0.9055, 0.9075, 0.9915], ["Nb", 0.2454, 0.9602, 0.7356], ["O", 0.7157, 0.5463, 0.9575], ["Si", 0.3085, 0.2391, 0.5412], ["Si", 0.4715, 0.1337, 0.7542], ["O", 0.3911, 0.4904, 0.8505], ["O", 0.0777, 0.4345, 0.8349], ["O", 0.0292, 0.2185, 0.8644], ["Si", 0.1619, 0.6835, 0.7485], ["O", 0.4732, 0.4641, 0.4692], ["O", 0.0041, 0.8095, 0.6484], ["Si", 0.2606, 0.5833, 0.5656], ["O", 0.3699, 0.9057, 0.5186], ["O", 0.8857, 0.7991, 0.7874], ["O", 0.0768, 0.4606, 0.4925], ["O", 0.7484, 0.963, 0.8193], ["Si", 0.8778, 0.0376, 0.5857], ["O", 0.5888, 0.309, 0.669], ["Si", 0.6218, 0.0967, 0.4974], ["O", 0.7964, 0.7917, 0.4894], ["Si", 0.0914, 0.2926, 0.827], ["O", 0.4005, 0.9148, 0.9971], ["O", 0.9126, 0.9594, 0.5448], ["O", 0.9572, 0.3788, 0.5559], ["O", 0.8595, 0.8293, 0.7081], ["O", 0.1646, 0.067, 0.7684], ["O", 0.0274, 0.2412, 0.7846], ["O", 0.104, 0.5894, 0.7794], ["Nb", 0.5424, 0.4106, 0.8705], ["O", 0.5202, 0.5671, 0.9034], ["Nb", 0.647, 0.1425, 0.9213], ["O", 0.5773, 0.0397, 0.8847], ["O", 0.4328, 0.9181, 0.5949], ["O", 0.4115, 0.2967, 0.5708], ["Nb", 0.64, 0.6835, 0.936], ["O", 0.6053, 0.0758, 0.761], ["O", 0.7314, 0.795, 0.9644], ["O", 0.8513, 0.3838, 0.9917], ["Si", 0.0438, 0.6817, 0.6648], ["O", 0.3275, 0.2431, 0.49], ["O", 0.6441, 0.7823, 0.8866], ["Si", 0.399, 0.6123, 0.8761], ["O", 0.1334, 0.5219, 0.5711], ["O", 0.8713, 0.3646, 0.4584], ["O", 0.6752, 0.2295, 0.4859], ["Nb", 0.9376, 0.9554, 0.6783], ["Si", 0.918, 0.2593, 0.8938], ["O", 0.8584, 0.3687, 0.8665], ["O", 0.9533, 0.5757, 0.6532], ["O", 0.1797, 0.6308, 0.6511], ["Si", 0.3131, 0.7776, 0.51], ["Si", 0.9029, 0.3168, 0.5969], ["O", 0.6208, 0.4554, 0.7332], ["O", 0.3187, 0.5079, 0.5276], ["O", 0.6376, 0.6306, 0.4502], ["O", 0.3619, 0.3842, 0.981], ["O", 0.8812, 0.1814, 0.5819], ["O", 0.5276, 0.1871, 0.9601], ["Si", 0.6425, 0.9531, 0.7844], ["O", 0.5404, 0.558, 0.5425], ["O", 0.7151, 0.0267, 0.9574], ["Si", 0.0606, 0.7959, 0.8777], ["O", 0.553, 0.7111, 0.6022], ["O", 0.778, 0.6271, 0.7439], ["O", 0.5601, 0.4676, 0.6168], ["Si", 0.2627, 0.9807, 0.8983], ["Si", 0.6706, 0.0161, 0.638], ["O", 0.9675, 0.0163, 0.6246], ["O", 0.744, 0.9915, 0.5952], ["O", 0.1542, 0.9541, 0.6919]]}, "structure_after_r2scan": {"lattice_angstrom": [[11.229, 0.0, 0.0], [0.0, 11.229, 0.0], [0.0, 0.0, 32.308]], "sites_fractional": [["Ge", 0.0236, 0.0209, 0.4282], ["Ge", 0.246, 0.2107, 0.4411], ["Ge", 0.9927, 0.445, 0.4433], ["Ge", 0.2637, 0.7792, 0.4231], ["Ge", 0.4892, 0.9738, 0.4173], ["Ge", 0.7524, 0.265, 0.4393], ["Ge", 0.533, 0.525, 0.423], ["Ge", 0.7433, 0.7287, 0.4377], ["Ge", 0.3716, 0.1234, 0.3864], ["Ge", 0.3716, 0.623, 0.3873], ["Ge", 0.8672, 0.1283, 0.393], ["Ge", 0.89, 0.6114, 0.3991], ["Si", 0.1369, 0.3607, 0.3963], ["Si", 0.1245, 0.8854, 0.3838], ["Si", 0.6376, 0.3752, 0.3882], ["Si", 0.6437, 0.8641, 0.3881], ["Si", 0.2499, 0.0026, 0.3437], ["Si", 0.2454, 0.4925, 0.3489], ["Si", 0.7531, 0.9999, 0.3476], ["Si", 0.7598, 0.5023, 0.3487], ["Ge", 0.0018, 0.2515, 0.3496], ["Ge", 0.9978, 0.746, 0.349], ["Ge", 0.5031, 0.2545, 0.3474], ["Ge", 0.5035, 0.7507, 0.3463], ["Ge", 0.1264, 0.1236, 0.3041], ["Ge", 0.3736, 0.3764, 0.3041], ["Ge", 0.1264, 0.6236, 0.3041], ["Ge", 0.3736, 0.8764, 0.3041], ["Ge", 0.6264, 0.1236, 0.3041], ["Ge", 0.8736, 0.3764, 0.3041], ["Ge", 0.6264, 0.6236, 0.3041], ["Ge", 0.8736, 0.8764, 0.3041], ["Ge", 0.0014, 0.9986, 0.2597], ["Ge", 0.2486, 0.2514, 0.2597], ["Ge", 0.0014, 0.4986, 0.2597], ["Ge", 0.2486, 0.7514, 0.2597], ["Ge", 0.5014, 0.9986, 0.2597], ["Ge", 0.7486, 0.2514, 0.2597], ["Ge", 0.5014, 0.4986, 0.2597], ["Ge", 0.7486, 0.7514, 0.2597], ["Ge", 0.3736, 0.1236, 0.2163], ["Ge", 0.3736, 0.6236, 0.2163], ["Ge", 0.8736, 0.1236, 0.2163], ["Ge", 0.8736, 0.6236, 0.2163], ["Si", 0.1264, 0.3764, 0.2163], ["Si", 0.1264, 0.8764, 0.2163], ["Si", 0.6264, 0.3764, 0.2163], ["Si", 0.6264, 0.8764, 0.2163], ["Si", 0.2486, 0.9986, 0.1738], ["Si", 0.2486, 0.4986, 0.1738], ["Si", 0.7486, 0.9986, 0.1738], ["Si", 0.7486, 0.4986, 0.1738], ["Ge", 0.0014, 0.2514, 0.1738], ["Ge", 0.0014, 0.7514, 0.1738], ["Ge", 0.5014, 0.2514, 0.1738], ["Ge", 0.5014, 0.7514, 0.1738], ["Ge", 0.1264, 0.1236, 0.1303], ["Ge", 0.3736, 0.3764, 0.1303], ["Ge", 0.1264, 0.6236, 0.1303], ["Ge", 0.3736, 0.8764, 0.1303], ["Ge", 0.6264, 0.1236, 0.1303], ["Ge", 0.8736, 0.3764, 0.1303], ["Ge", 0.6264, 0.6236, 0.1303], ["Ge", 0.8736, 0.8764, 0.1303], ["Ge", 0.9917, 0.0153, 0.0835], ["Ge", 0.2442, 0.252, 0.0862], ["Ge", 0.0, 0.4988, 0.0847], ["Ge", 0.2427, 0.7546, 0.0872], ["Ge", 0.4933, 0.0123, 0.085], ["Ge", 0.7472, 0.2511, 0.0843], ["Ge", 0.4957, 0.5035, 0.0869], ["Ge", 0.7459, 0.7532, 0.0878], ["Ge", 0.3385, 0.1086, 0.0402], ["Ge", 0.3539, 0.6143, 0.0446], ["Ge", 0.8445, 0.1087, 0.035], ["Ge", 0.8595, 0.6182, 0.0432], ["Si", 0.1157, 0.3659, 0.0407], ["Si", 0.1368, 0.8976, 0.0448], ["Si", 0.6106, 0.3743, 0.0438], ["Si", 0.6283, 0.883, 0.0464], ["Si", 0.2505, 0.9018, 0.9842], ["Si", 0.2563, 0.4665, 0.0012], ["Si", 0.7509, 0.9096, 0.9887], ["Si", 0.7499, 0.4759, 0.0033], ["Ge", 0.9599, 0.2663, 0.9941], ["Ge", 0.9805, 0.7789, 0.0151], ["Ge", 0.4591, 0.2607, 0.0052], ["Ge", 0.4701, 0.7733, 0.0152], ["O", 0.7996, 0.3883, 0.6157], ["O", 0.7956, 0.159, 0.9008], ["Nb", 0.5519, 0.27, 0.6046], ["Si", 0.8001, 0.4385, 0.8272], ["Si", 0.7894, 0.7485, 0.7449], ["O", 0.9253, 0.8363, 0.8615], ["O", 0.2045, 0.7952, 0.7595], ["O", 0.5747, 0.1022, 0.6261], ["O", 0.4325, 0.714, 0.8489], ["O", 0.1252, 0.1147, 0.4555], ["O", 0.462, 0.2499, 0.7346], ["O", 0.7744, 0.0038, 0.6693], ["O", 0.2167, 0.2484, 0.8217], ["O", 0.7363, 0.003, 0.4942], ["O", 0.9823, 0.3136, 0.6377], ["O", 0.6076, 0.3064, 0.9036], ["O", 0.3859, 0.87, 0.4363], ["O", 0.2177, 0.9872, 0.9444], ["O", 0.8864, 0.556, 0.8268], ["O", 0.0519, 0.675, 0.7109], ["O", 0.2737, 0.6097, 0.7223], ["O", 0.6568, 0.4603, 0.8357], ["O", 0.4118, 0.4492, 0.6864], ["O", 0.6629, 0.2631, 0.569], ["O", 0.8324, 0.4105, 0.6995], ["Si", 0.4911, 0.8067, 0.6236], ["Nb", 0.5105, 0.8613, 0.8651], ["O", 0.3094, 0.085, 0.5547], ["O", 0.0825, 0.6635, 0.8471], ["O", 0.3582, 0.5538, 0.6011], ["Si", 0.5178, 0.3541, 0.7035], ["O", 0.5384, 0.0529, 0.5373], ["Si", 0.1859, 0.6597, 0.94], ["O", 0.206, 0.7623, 0.4743], ["O", 0.5158, 0.9002, 0.8091], ["O", 0.2884, 0.0793, 0.8691], ["O", 0.0593, 0.7133, 0.9219], ["O", 0.3829, 0.0213, 0.7201], ["Si", 0.752, 0.4622, 0.7369], ["O", 0.9632, 0.9938, 0.8029], ["O", 0.4021, 0.7375, 0.6581], ["Si", 0.847, 0.9122, 0.498], ["Nb", 0.3288, 0.5884, 0.6681], ["O", 0.9534, 0.0462, 0.7226], ["Si", 0.5108, 0.5557, 0.5886], ["O", 0.1516, 0.8823, 0.874], ["O", 0.1741, 0.2857, 0.5463], ["O", 0.281, 0.6371, 0.9037], ["Si", 0.3326, 0.1727, 0.8335], ["O", 0.1763, 0.5361, 0.9654], ["Si", 0.8906, 0.4202, 0.6539], ["O", 0.2553, 0.7069, 0.5518], ["O", 0.9722, 0.2733, 0.9376], ["Si", 0.0842, 0.3975, 0.5384], ["O", 0.5291, 0.0609, 0.4596], ["Si", 0.0313, 0.5526, 0.8208], ["O", 0.4434, 0.257, 0.8474], ["Si", 0.4144, 0.9859, 0.5516], ["O", 0.4141, 0.6743, 0.4919], ["Si", 0.4372, 0.5363, 0.5042], ["O", 0.9506, 0.9297, 0.4642], ["Si", 0.8757, 0.8879, 0.8171], ["O", 0.4985, 0.7061, 0.9639], ["O", 0.3764, 0.8862, 0.899], ["O", 0.2308, 0.7618, 0.9708], ["Si", 0.0107, 0.081, 0.7666], ["O", 0.5931, 0.8756, 0.6486], ["O", 0.7999, 0.3958, 0.7791], ["O", 0.3843, 0.1045, 0.7934], ["O", 0.6646, 0.8215, 0.7524], ["O", 0.8968, 0.8953, 0.9914], ["Nb", 0.2333, 0.9426, 0.7308], ["O", 0.7038, 0.5322, 0.959], ["Si", 0.3047, 0.2246, 0.5393], ["Si", 0.459, 0.113, 0.7501], ["O", 0.3758, 0.4778, 0.8508], ["O", 0.0648, 0.4153, 0.8308], ["O", 0.0145, 0.2046, 0.8635], ["Si", 0.1552, 0.6651, 0.7445], ["O", 0.468, 0.4516, 0.4662], ["O", 0.9927, 0.7865, 0.6447], ["Si", 0.2558, 0.5669, 0.5631], ["O", 0.3691, 0.8903, 0.5181], ["O", 0.8744, 0.7768, 0.7851], ["O", 0.0736, 0.4484, 0.4913], ["O", 0.7412, 0.9457, 0.8156], ["Si", 0.8744, 0.0174, 0.5829], ["O", 0.5799, 0.2885, 0.6666], ["Si", 0.6202, 0.0874, 0.4964], ["O", 0.7915, 0.7805, 0.4875], ["Si", 0.076, 0.2725, 0.8245], ["O", 0.3917, 0.9012, 0.9952], ["O", 0.9109, 0.9411, 0.5423], ["O", 0.9545, 0.3605, 0.5544], ["O", 0.853, 0.8082, 0.7059], ["O", 0.1542, 0.0491, 0.7639], ["O", 0.0108, 0.2184, 0.7829], ["O", 0.0988, 0.5757, 0.7775], ["Nb", 0.5283, 0.3947, 0.8659], ["O", 0.5152, 0.5534, 0.9012], ["Nb", 0.6371, 0.128, 0.9218], ["O", 0.565, 0.0276, 0.8841], ["O", 0.428, 0.9041, 0.5938], ["O", 0.4077, 0.2817, 0.5694], ["Nb", 0.6319, 0.6692, 0.9361], ["O", 0.5922, 0.055, 0.7577], ["O", 0.7241, 0.7778, 0.9654], ["O", 0.853, 0.3837, 0.993], ["Si", 0.036, 0.6602, 0.6612], ["O", 0.3241, 0.2315, 0.4888], ["O", 0.6359, 0.7728, 0.8871], ["Si", 0.3925, 0.6004, 0.8756], ["O", 0.129, 0.5058, 0.5697], ["O", 0.8687, 0.3574, 0.4584], ["O", 0.6743, 0.2198, 0.4849], ["Nb", 0.9308, 0.9336, 0.6752], ["Si", 0.9068, 0.2498, 0.8937], ["O", 0.8454, 0.356, 0.8651], ["O", 0.9478, 0.5519, 0.6505], ["O", 0.1733, 0.6141, 0.6477], ["Si", 0.3105, 0.7636, 0.509], ["Si", 0.8988, 0.2962, 0.5944], ["O", 0.6117, 0.4333, 0.7308], ["O", 0.3134, 0.4918, 0.5251], ["O", 0.6306, 0.6237, 0.4498], ["O", 0.3598, 0.3782, 0.9827], ["O", 0.8763, 0.1614, 0.5798], ["O", 0.5277, 0.1796, 0.9622], ["Si", 0.6328, 0.9339, 0.7815], ["O", 0.5353, 0.5348, 0.5404], ["O", 0.703, 0.0069, 0.9557], ["Si", 0.0518, 0.777, 0.876], ["O", 0.5457, 0.6925, 0.5992], ["O", 0.7669, 0.6068, 0.741], ["O", 0.5585, 0.4503, 0.6153], ["Si", 0.2541, 0.9631, 0.8961], ["Si", 0.6663, 0.996, 0.635], ["O", 0.9633, 0.9961, 0.6222], ["O", 0.7413, 0.9698, 0.5927], ["O", 0.136, 0.9341, 0.6884]]}, "definitions": "The barrier for holes is the channel's valence edge less the insulator's, and that for electrons is the insulator's conduction edge less the channel's. By our own rule, the glass's valence edge passes over one filled level for every 20 anions, which in oxides usually puts it 0.2 to 0.7 eV under the highest, and with nitrogen can put it further. Its conduction edge passes over up to as many empty levels that are spread over fewer than ten atoms.", "run_times": ["r²SCAN and HSE06 on the channel's crystal in our DFT code (8 atoms): 227 s on 16 vCPUs (AMD EPYC).", "melt, quench and vibrations of the glass with PET-MAD, 6 runs (124 atoms): 2,899 to 3,081 s each on 4 vCPUs (AMD EPYC).", "r²SCAN relaxation of the glass in our DFT code, 6 runs (124 atoms): 140 to 520 s each on 16 vCPUs (AMD EPYC, Intel Xeon).", "levels of the glass in our DFT code, once with HSE06 and twice with dielectric-dependent PBE0, 6 runs (124 atoms): 265 to 949 s each on 16 vCPUs (AMD EPYC, Intel Xeon).", "melt and quench of the insulator on the channel with PET-MAD, 10 runs (228 atoms): 927 to 2,066 s each on 16 vCPUs (AMD EPYC).", "r²SCAN relaxation of the stack in our DFT code, 10 runs (228 atoms): 238 to 492 s each on 16 vCPUs (Intel Xeon)."]}